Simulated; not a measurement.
{"material": "amorphous SiO₂/largely crystalline HfO₂ with an oxide layer of 75% Ta and 25% Mo", "family": "dipole layers between amorphous silica and largely crystalline hafnia", "design": {"dopant": "Mo", "codopant": "Ta", "share": 75}, "added_cations_1e14_per_cm2": {"Mo": 1.81, "Ta": 5.44}, "method": "Learned potentials made this structure. NEP89 quenched the two films, and PET-MAD relaxed them, and then, with every mass set to 25 u, melted the middle of the stack at 5000 K, held it at 3200 K for 4.5 ps, cooled it to 1400 K in 9 ps and then to 100 K, and relaxed it. r²SCAN at 500 eV (PAW, Γ point, dipole correction) then relaxed it for up to 12 steps, towards 0.12 eV/Å. Atoms tagged 0 stayed where the potentials put them, and those tagged 2 moved as one body. The undoped stacks' and crystalline oxides' values were calculated beforehand in the DFT code, with the same PAW files. A threshold shift is the vacuum step of a blank, which is the same stack with a layer of HfO₂, less this stack's.", "check_against_measurements": "This method missed its check: for six elements, differences between mean shifts were 0.32 V off, where 0.25 was allowed and predicting no change gives 0.44. That supports a large change's direction, and not its size. The other quantities are unchecked. No measured shift was compared for Mo.", "limits": "There is no silicon channel, gate metal or fixed charge, and the layer was put at the interface by hand. The potentials have no explicit long-range electrostatics. PET-MAD's energies favour large dipoles more than r²SCAN's do, so it probably exaggerates differences between layers. The slab's free faces can set its gap. The melt's height is fixed by an assumed volume for each oxide, which the added thickness mostly repeats.", "note": "This is one small glass. Its step scatters from glass to glass by 0.6 to 1.2 V, depending on the layer, so only the mean of many is a prediction. A state's shares are as the DFT code divides it among the atoms, and another division would give other shares.", "zero_of_the_shifts": "The blank only adds HfO₂ to HfO₂, which should shift nothing, yet its vacuum step lies 0.26 ± 0.05 V from that of the stack with no layer, for an unknown cause. So the zero of these shifts is unsure by about that much, and those from the blank were mostly more negative than the measured ones.", "threshold_shift_of_all_cells_V": {"mean": -0.332, "standard_error": 0.071, "cells": 123, "mean_from_the_stack_with_no_layer": -0.061}, "r2SCAN": {"vacuum_step_hafnia_less_silica_eV": -1.477, "slab_gap_eV": 2.686, "highest_filled_state_shares": {"Si": 0.0, "O": 0.95, "Hf": 0.05, "Ta": 0.0, "Mo": 0.0}, "lowest_empty_state_shares": {"Si": 0.0, "O": 0.38, "Hf": 0.05, "Ta": 0.06, "Mo": 0.51}, "threshold_shift_V": -0.828, "largest_force_left_eV_per_angstrom": 0.077, "dopants": {"Mo": {"effective_coordination_number": 4.04, "oxygen_bond_angstrom": 1.791, "share_of_its_oxygens_on_Si": 0.11, "share_of_its_oxygens_on_Hf": 0.67}, "Ta": {"effective_coordination_number": 5.32, "oxygen_bond_angstrom": 1.954, "share_of_its_oxygens_on_Si": 0.35, "share_of_its_oxygens_on_Hf": 0.5}}, "Si_O_Si_bridges": 41, "oxygens_on_one_Si": 14, "O_O_bonds": 0}, "structure_from_the_learned_potentials": {"cell_angstrom": [10.5, 10.5, 30.0], "elements": "Si O Si Si Si O O Si O O Si O O O O O Si O Si O O O O Si O Si Si O O O O Si O O O Si Si Si O O O Si Si Si Si O Si O O O O O O Si O O Si O O O O O O O O O Si O O Si O O Hf Hf O O O O Hf O Hf O O O O O O O Hf O O O O Hf Hf O O O Hf Hf O O Hf Hf O O O Hf O O O O O O O Hf Hf O Hf O O O O O O O O Hf O Hf O Hf Hf O O Hf O Hf O Hf O Hf Hf O O O O Ta O O Ta O Ta O Ta O O O O O O O O O O Ta O Mo O Ta Mo O O", "tags": "00010100000110000111010101100011010000111011011010101100001101001110101121222121112211121121222212212221221122112221221111221112121121122122111111111111111111111111111111111", "positions_angstrom": [[4.517, 4.554, 6.179], [3.075, 4.313, 6.872], [4.161, 9.939, 6.196], [8.1, 6.918, 11.53], [8.043, 7.101, 6.262], [4.131, 0.797, 10.265], [4.951, 3.144, 5.522], [3.866, 0.668, 8.677], [1.1, 3.578, 8.539], [8.564, 9.489, 8.627], [5.426, 1.963, 6.539], [10.048, 0.238, 13.252], [9.47, 3.958, 16.353], [9.339, 2.092, 8.267], [1.422, 2.11, 6.432], [8.844, 5.83, 5.665], [1.598, 0.598, 7.012], [6.036, 0.876, 15.895], [4.266, 1.822, 11.528], [4.569, 4.058, 16.755], [9.036, 8.365, 6.324], [7.789, 8.19, 10.582], [6.899, 2.22, 7.105], [8.546, 9.571, 10.215], [2.257, 0.732, 8.491], [5.388, 6.207, 11.132], [9.375, 1.555, 13.857], [7.51, 6.721, 7.759], [4.508, 1.939, 7.893], [8.569, 0.456, 6.37], [4.113, 5.5, 11.832], [0.298, 9.67, 12.286], [5.689, 4.797, 7.286], [5.424, 6.031, 9.54], [2.621, 10.382, 5.977], [6.006, 6.187, 8.058], [9.541, 4.578, 6.381], [8.461, 1.982, 6.886], [8.064, 7.596, 13.015], [5.288, 7.776, 11.575], [3.184, 1.635, 16.955], [9.264, 9.726, 7.16], [2.8, 4.555, 12.051], [2.916, 10.379, 13.329], [1.624, 3.633, 6.986], [3.815, 1.136, 12.928], [1.824, 2.475, 17.334], [5.227, 0.574, 5.724], [8.137, 1.908, 12.875], [0.638, 4.596, 6.121], [10.144, 5.028, 13.107], [5.017, 7.252, 7.337], [0.318, 8.244, 13.01], [7.066, 1.032, 12.014], [9.304, 4.631, 8.014], [4.519, 5.859, 5.188], [5.155, 7.275, 5.711], [0.322, 10.137, 7.205], [4.976, 7.168, 19.036], [5.867, 2.072, 11.667], [6.736, 7.377, 5.327], [10.04, 9.634, 10.858], [4.384, 8.617, 5.289], [4.37, 9.854, 7.835], [7.739, 0.405, 10.677], [9.868, 3.738, 10.505], [10.378, 4.991, 11.484], [8.979, 3.137, 5.864], [6.811, 5.907, 17.393], [10.008, 3.449, 8.899], [3.331, 3.135, 11.421], [1.494, 5.089, 11.23], [3.701, 2.849, 23.292], [2.008, 6.298, 20.724], [8.945, 1.438, 22.807], [3.704, 1.477, 24.766], [1.954, 3.967, 22.99], [8.962, 9.782, 19.535], [0.203, 2.853, 23.287], [5.579, 2.076, 19.043], [5.258, 1.074, 20.713], [1.841, 10.157, 12.147], [5.45, 1.439, 22.806], [3.699, 6.737, 24.737], [6.295, 8.973, 15.14], [0.349, 5.264, 20.709], [2.192, 0.1, 14.784], [1.956, 9.224, 22.978], [5.167, 2.14, 17.102], [6.524, 10.219, 12.831], [7.202, 4.298, 24.811], [3.811, 7.893, 21.177], [3.698, 4.295, 24.812], [0.205, 8.107, 23.258], [5.45, 5.445, 24.376], [8.95, 3.964, 22.995], [7.199, 2.535, 21.156], [3.708, 9.533, 24.796], [8.955, 0.183, 24.384], [9.585, 7.505, 14.359], [5.45, 3.965, 23.0], [0.204, 4.297, 24.805], [7.205, 8.104, 23.262], [1.951, 1.696, 20.621], [0.201, 6.737, 24.73], [5.447, 6.692, 22.784], [3.772, 2.459, 21.223], [9.125, 6.173, 20.559], [5.459, 9.222, 22.981], [1.954, 6.697, 22.78], [3.565, 9.308, 17.309], [7.176, 3.063, 17.359], [7.199, 1.479, 24.768], [0.206, 9.535, 24.796], [0.204, 1.478, 24.757], [0.233, 8.848, 19.346], [3.706, 8.105, 23.26], [7.199, 6.737, 24.739], [9.14, 1.088, 20.735], [5.362, 4.661, 19.254], [2.245, 4.476, 13.612], [0.087, 7.822, 21.096], [8.946, 6.694, 22.781], [7.208, 9.534, 24.801], [7.236, 5.246, 20.883], [0.343, 1.761, 17.142], [9.458, 7.229, 18.684], [1.953, 5.445, 24.369], [4.466, 6.772, 16.54], [7.199, 2.851, 23.293], [0.142, 2.454, 21.245], [8.89, 5.76, 17.194], [8.952, 5.445, 24.371], [1.991, 7.824, 19.248], [7.181, 7.808, 20.769], [5.457, 0.183, 24.385], [1.958, 1.441, 22.805], [7.168, 3.636, 19.495], [8.954, 9.222, 22.979], [1.957, 0.183, 24.382], [5.487, 9.912, 19.249], [3.747, 8.845, 19.397], [5.363, 6.167, 20.786], [8.761, 4.825, 18.964], [0.787, 9.6, 17.439], [3.626, 5.291, 21.093], [9.492, 6.276, 11.013], [0.669, 4.356, 14.764], [7.165, 0.071, 20.823], [3.369, 0.122, 20.319], [5.671, 8.529, 13.26], [0.569, 0.137, 20.307], [8.972, 2.253, 17.209], [8.057, 6.616, 15.48], [7.569, 10.184, 16.038], [7.072, 8.652, 17.418], [8.683, 1.297, 15.344], [1.935, 2.73, 18.921], [9.041, 9.124, 15.349], [5.659, 6.856, 14.22], [8.065, 0.486, 17.631], [1.905, 7.97, 15.549], [8.914, 2.286, 19.143], [1.687, 3.727, 16.261], [6.913, 5.793, 11.548], [6.295, 7.195, 16.023], [10.497, 2.671, 14.135], [4.418, 5.48, 17.853], [0.042, 6.06, 15.541], [7.202, 9.131, 19.436], [2.13, 9.464, 16.28], [3.922, 9.118, 13.554], [2.825, 5.471, 18.478]]}, "structure_after_r2SCAN": {"cell_angstrom": [10.5, 10.5, 30.0], "elements": "Si O Si Si Si O O Si O O Si O O O O O Si O Si O O O O Si O Si Si O O O O Si O O O Si Si Si O O O Si Si Si Si O Si O O O O O O Si O O Si O O O O O O O O O Si O O Si O O Hf Hf O O O O Hf O Hf O O O O O O O Hf O O O O Hf Hf O O O Hf Hf O O Hf Hf O O O Hf O O O O O O O Hf Hf O Hf O O O O O O O O Hf O Hf O Hf Hf O O Hf O Hf O Hf O Hf Hf O O O O Ta O O Ta O Ta O Ta O O O O O O O O O O Ta O Mo O Ta Mo O O", "tags": "00010100000110000111010101100011010000111011011010101100001101001110101121222121112211121121222212212221221122112221221111221112121121122122111111111111111111111111111111111", "positions_angstrom": [[4.517, 4.554, 6.179], [3.075, 4.313, 6.872], [4.161, 9.939, 6.196], [8.244, 6.613, 11.425], [8.043, 7.101, 6.262], [4.221, 0.655, 10.247], [4.951, 3.144, 5.522], [3.866, 0.668, 8.677], [1.1, 3.578, 8.539], [8.564, 9.489, 8.627], [5.426, 1.963, 6.539], [10.302, -0.158, 13.086], [9.914, 3.311, 16.279], [9.339, 2.092, 8.267], [1.422, 2.11, 6.432], [8.844, 5.83, 5.665], [1.598, 0.598, 7.012], [6.538, 0.328, 15.821], [4.42, 1.487, 11.627], [5.104, 3.44, 16.597], [9.036, 8.365, 6.324], [7.986, 7.897, 10.486], [6.899, 2.22, 7.105], [8.73, 9.306, 10.202], [2.257, 0.732, 8.491], [5.525, 5.958, 11.102], [9.695, 1.129, 13.806], [7.51, 6.721, 7.759], [4.508, 1.939, 7.893], [8.569, 0.456, 6.37], [4.281, 5.24, 11.835], [0.519, 9.199, 12.192], [5.689, 4.797, 7.286], [5.41, 5.968, 9.517], [2.621, 10.382, 5.977], [6.006, 6.187, 8.058], [9.541, 4.578, 6.381], [8.461, 1.982, 6.886], [8.178, 7.189, 12.952], [5.525, 7.498, 11.618], [3.674, 1.101, 16.843], [9.264, 9.726, 7.16], [3.006, 4.265, 12.121], [3.105, 9.879, 13.342], [1.624, 3.633, 6.986], [3.888, 0.719, 12.952], [2.3, 1.852, 17.298], [5.227, 0.574, 5.724], [8.359, 1.566, 13.0], [0.638, 4.596, 6.121], [10.316, 4.768, 13.178], [5.017, 7.252, 7.337], [0.47, 7.779, 12.931], [7.282, 0.667, 12.174], [9.304, 4.631, 8.014], [4.519, 5.859, 5.188], [5.155, 7.275, 5.711], [0.322, 10.137, 7.205], [5.567, 6.466, 19.042], [6.025, 1.638, 11.838], [6.736, 7.377, 5.327], [10.267, 9.217, 10.749], [4.384, 8.617, 5.289], [4.37, 9.854, 7.835], [7.983, 0.088, 10.843], [9.94, 3.563, 10.53], [10.555, 4.725, 11.543], [8.979, 3.137, 5.864], [7.146, 5.262, 17.331], [10.008, 3.449, 8.899], [3.562, 2.845, 11.564], [1.672, 4.748, 11.31], [4.148, 1.926, 23.239], [2.502, 5.448, 20.637], [9.391, 0.515, 22.754], [4.15, 0.553, 24.713], [2.4, 3.044, 22.937], [9.339, 8.975, 19.441], [0.649, 1.929, 23.234], [6.068, 1.287, 18.973], [5.72, 0.243, 20.634], [2.099, 9.576, 12.113], [5.896, 0.515, 22.753], [4.146, 5.813, 24.684], [6.551, 8.437, 15.23], [0.812, 4.439, 20.61], [2.328, -0.52, 14.789], [2.403, 8.3, 22.925], [5.658, 1.525, 17.036], [6.826, 9.832, 13.0], [7.648, 3.374, 24.758], [4.21, 7.005, 21.106], [4.145, 3.371, 24.759], [0.651, 7.184, 23.205], [5.896, 4.522, 24.323], [9.396, 3.041, 22.942], [7.643, 1.625, 21.106], [4.154, 8.61, 24.743], [9.401, -0.741, 24.331], [9.831, 6.764, 14.167], [5.896, 3.041, 22.947], [0.65, 3.374, 24.752], [7.651, 7.18, 23.209], [2.397, 0.839, 20.556], [0.647, 5.813, 24.677], [5.894, 5.768, 22.731], [4.223, 1.586, 21.165], [9.577, 5.331, 20.528], [5.905, 8.298, 22.928], [2.4, 5.773, 22.727], [3.804, 8.689, 17.314], [7.676, 2.418, 17.332], [7.645, 0.556, 24.715], [0.652, 8.611, 24.743], [0.65, 0.555, 24.704], [0.616, 8.006, 19.275], [4.152, 7.181, 23.207], [7.645, 5.814, 24.686], [9.56, 0.236, 20.667], [5.866, 3.894, 19.156], [2.488, 4.17, 13.681], [0.479, 6.98, 21.033], [9.392, 5.77, 22.728], [7.655, 8.61, 24.748], [7.694, 4.36, 20.883], [0.836, 1.116, 17.079], [9.771, 6.461, 18.658], [2.4, 4.522, 24.316], [4.878, 6.195, 16.557], [7.645, 1.927, 23.24], [0.582, 1.562, 21.192], [9.2, 5.072, 17.149], [9.398, 4.521, 24.318], [2.4, 7.045, 19.198], [7.645, 6.931, 20.808], [5.903, -0.741, 24.332], [2.404, 0.517, 22.752], [7.631, 2.811, 19.487], [9.4, 8.298, 22.926], [2.404, -0.741, 24.329], [5.926, 9.109, 19.192], [4.176, 8.027, 19.33], [5.826, 5.32, 20.738], [9.166, 4.058, 18.876], [1.006, 8.667, 17.281], [4.099, 4.419, 21.025], [9.704, 6.027, 11.054], [0.993, 3.846, 14.885], [7.585, -0.838, 20.811], [3.813, -0.727, 20.27], [5.967, 8.12, 13.333], [0.996, -0.699, 20.167], [9.452, 1.564, 17.18], [8.349, 5.884, 15.354], [8.018, 9.549, 15.964], [7.556, 7.969, 17.348], [9.165, 0.7, 15.306], [2.406, 1.975, 18.904], [9.331, 8.444, 15.166], [5.927, 6.383, 14.182], [8.63, -0.197, 17.53], [2.421, 7.247, 15.401], [9.366, 1.516, 19.122], [2.092, 3.167, 16.281], [7.072, 5.471, 11.342], [6.677, 6.609, 15.957], [10.822, 2.268, 13.999], [4.983, 4.798, 17.76], [0.349, 5.535, 15.622], [7.6, 8.243, 19.438], [2.416, 8.72, 16.201], [4.216, 8.725, 13.617], [3.408, 4.78, 18.465]]}, "run_times": ["melt and quench of 2 cells with the learned potential PET-MAD, 64 runs (173 atoms): 2,261 to 5,002 s each on 4 vCPUs (AMD EPYC, Intel Xeon).", "r²SCAN relaxation, 128 runs (173 atoms): 143 to 1,154 s each on 16 vCPUs (AMD EPYC, Intel Xeon).", "HSE06 single point, 4 runs (173 atoms): 465 to 1,065 s each on 16 vCPUs (AMD EPYC, Intel Xeon)."]}